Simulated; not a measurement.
{"formula": "Sc2Au4Zn5", "space_group": "Fmmm", "property": "electric field gradients and quadrupole couplings", "method": {"name": "r²SCAN", "program": "dft", "known_error": "These runs use's own PAW data, which differ from the ground state's."}, "notes": ["The gradients are for atoms at rest. Vzz is the tensor's principal value of largest size. A coupling is the size of eQVzz/h, for the isotope's tabulated quadrupole moment Q (Stone, IAEA, INDC(NDS)-0833, 2021). A site's number counts its element's sites in the structure's order.", "Spin–orbit coupling is left out, which can move the gradients at and beside Au. In our tests it moved some heavy elements' by next to nothing, and Bi's in Bi₂Se₃ by over half."], "caution": "Some of these results are doubtful; see the notes after them.", "values": {"sites": {"Sc": {"Vzz_1e21_V_per_m2": 5.7, "asymmetry": 0.05, "isotope": "45Sc", "quadrupole_coupling_size_MHz": 30.3, "highest_NQR_line_MHz": 6.5}, "Au": {"Vzz_1e21_V_per_m2": -5.76, "asymmetry": 0.33, "Vzz_axis": "at 52° to its shortest bond (to Zn)", "isotope": "197Au", "quadrupole_coupling_size_MHz": 76.2, "highest_NQR_line_MHz": 38.8}, "Zn1": {"Vzz_1e21_V_per_m2": 3.81, "asymmetry": 0.13, "isotope": "67Zn", "quadrupole_coupling_size_MHz": 11.2, "highest_NQR_line_MHz": 3.36}, "Zn2": {"Vzz_1e21_V_per_m2": 2.78, "asymmetry": 0.11, "isotope": "67Zn", "quadrupole_coupling_size_MHz": 8.21, "highest_NQR_line_MHz": 2.46}, "Zn3": {"Vzz_1e21_V_per_m2": 8.78, "asymmetry": 0.74, "isotope": "67Zn", "quadrupole_coupling_size_MHz": 25.9, "highest_NQR_line_MHz": 7.15}}}, "structure": {"cell": {"a": 5.134, "b": 8.692, "c": 17.543}, "sites": [["Sc", "8i", 0, 0, 0.3866], ["Au", "16m", 0, 0.1632, 0.1298], ["Zn", "4a", 0, 0, 0], ["Zn", "8e", 0.25, 0.25, 0], ["Zn", "8f", 0.25, 0.25, 0.25]], "relaxed_in": "r²SCAN", "starting_structure": "a guess, made by putting other elements into a known structure and scaling its cell"}, "ground_state": {"method": "r²SCAN", "program": "dft", "energy_above_hull_meV_per_atom": 49, "magnetic_order": "none"}, "notes_on_the_results": {"notes": ["By Löwdin's projections in the DFT code, Au's d orbitals hold 9.69 electrons, and dxy + dx²−y² − (dxz + dyz)/2 − dz² is +0.01, with z along the axis of Vzz. These counts move charge from anions to cations, so they compare only between sites with like neighbours, and to about 0.03 electron. A positive imbalance makes Vzz more positive, but uneven p orbitals, which aren't counted, often outweigh it.", "The gradient at Au is less sure than the known error says. Those of linear gold(I) were 11 to 38% too small, and those of square-planar gold(III) up to 1.9 mm/s off, most of all where the measured one is near zero.", "At Sc, Zn1, Zn2 and Zn3, a coarser mesh of k-points may change the gradient by up to a quarter, or by 0.04 × 10²¹ V/m² where it is small."]}, "run_times": {"this_property": ["r²SCAN single point with electric field gradients (11 atoms, 960 k-points): 63 s on 4 vCPUs (Intel Xeon).", "r²SCAN single point with electric field gradients on a coarser k-mesh as a check (11 atoms, 448 k-points): 38 s on 4 vCPUs (Intel Xeon).", "r²SCAN single point (11 atoms, 448 k-points): 58 s on 4 vCPUs (Intel Xeon).", "Together these used 11 vCPU-minutes."]}}